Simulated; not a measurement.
{"formula": "CaLaCuSeS2", "space_group": "Cmcm", "property": "elastic stiffness", "method": {"name": "r²SCAN, from the stresses under strains of about 1% with the atoms relaxed, at 0 K", "program": "dft", "known_error": "In our tests of r²SCAN on semiconductors and insulators without moments, the bulk modulus was typically 6% from the measured one (167 crystals), and the shear modulus 4%, mostly too high (57)."}, "notes": ["The constants are the independent ones, in Voigt's notation, with x along a and y in the plane of a and b.", "The first three moduli are a polycrystal's, as Hill's means of Reuss's and Voigt's bounds, and they give the sound speeds and the Debye temperature. The hydrostatic bulk modulus is a single crystal's, in the limit of zero pressure. The minimum conductivity is Cahill's estimate of what vibrations alone would carry in the same solid fully disordered, at high temperature, and isn't the crystal's.", "An elastically stable crystal can still have unstable vibrations.", "The remaining notes are on the crystal's structure and ground state.", "r²SCAN puts Cu's and Ag's filled d levels too high, so such a compound's gap is typically 0.6 to 1.1 eV too narrow, and can close."], "caution": "Some of these results are doubtful; see the notes after them.", "structure": {"cell": {"a": 3.995, "b": 12.838, "c": 11.2}, "sites": [["Ca", "4c", 0, 0.2326, 0.25], ["La", "4a", 0, 0, 0], ["Cu", "4c", 0, 0.5244, 0.25], ["Se", "4c", 0, 0.9072, 0.25], ["S", "8f", 0, 0.3611, 0.5911]], "relaxed_in": "r²SCAN", "starting_structure": "a calculated one from the Open Quantum Materials Database"}, "values": {"bulk_modulus_GPa": 48.2, "shear_modulus_GPa": 21.2, "young_modulus_GPa": 55.4, "poisson_ratio": 0.31, "elastically_stable": true, "elastic_constants_GPa": {"C11": 125, "C12": 32.5, "C13": 17.4, "C22": 65.1, "C23": 30.9, "C33": 90.8, "C44": 6.2, "C55": 29.1, "C66": 27.6}, "density_g_per_cm3": 4.46, "hydrostatic_bulk_modulus_GPa": 47.2, "bulk_modulus_bounds_GPa": [47.2, 49.1], "shear_modulus_bounds_GPa": [16.4, 25.9], "universal_anisotropy_index": 2.9, "bulk_over_shear_modulus": 2.28, "young_moduli_along_x_y_z_GPa": [108, 48.8, 76.1], "linear_compressibilities_along_x_y_z_per_TPa": [4.49, 9.9, 6.78], "longitudinal_sound_speed_km_per_s": 4.14, "transverse_sound_speed_km_per_s": 2.18, "mean_sound_speed_km_per_s": 2.44, "debye_temperature_K": 252, "minimum_lattice_thermal_conductivity_W_per_m_K": 0.57}, "ground_state": {"method": "r²SCAN", "program": "dft", "energy_above_hull_meV_per_atom": 69, "magnetic_order": "none"}, "notes_on_the_results": {"notes": ["The crystal is so anisotropic that its polycrystal's shear modulus, and what follows from that, is only a rough guide."]}, "run_times": {"this_property": ["r²SCAN relaxation in a fixed cell for the elastic constants, 7 runs (12 atoms, 80 k-points): from 10 s (3 steps) to 23 s (5 steps) on 16 vCPUs (AMD EPYC), summing to 2.0 min."]}}